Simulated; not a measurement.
{"formula": "NaNpCl5", "space_group": "C2/c", "property": "relaxed structure and formation energy", "method": {"name": "r²SCAN+U (U = 1 eV on Np)", "program": "dft", "known_error": "On 18 oxides and halides of Np and Pu in our tests, each left out of the fit of its elements' energies, it missed measured formation enthalpies by 0.04 eV per atom on average, but, partly against estimated enthalpies, it put some halides 0.05 to 0.27 too low."}, "notes": ["A learned potential took the relaxation's first steps, and DFT finished it. No distortion of lower symmetry was looked for, except any that an order of spins or orbitals brings, so the crystal may be unstable against one.", "The values with spin–orbit coupling rest on a further run, with no atom moved and the spins started along c. All the others leave it out.", "The hull is built from a list of measured and predicted phases of these elements, in the same method. Most of those were relaxed by a learned potential and then loosely by DFT, which in a few left the potential's cell as it was.", "The energies of the metals with a U, and of O₂, F₂ and Cl₂, each have a shift that is fitted to measured formation enthalpies.", "In our tests on halides, partly against estimated enthalpies, the method favoured trivalent Np too much, by up to 0.25 eV per atom, which bears on the energy above the hull.", "A label such as Cl1 counts that element's sites, in the structure's order.", "The formation energy is relative to bcc Na, Np's fitted energy and Cl₂'s fitted energy.", "Our list of phases has no other structure of this formula, so none was compared.", "The moments on neptunium are the spins alone, without the orbital moment, which opposes the spin and is usually as large or larger. The real moments on neptunium, and their order, may be quite different, or they may vanish.", "Neptunium has no stable isotope, so this crystal is radioactive.", "The formation energy isn't corrected for spin–orbit coupling.", "In our tests on NpO₂ and PuO₂, the gap in r²SCAN+U was 0.9 to 1.4 eV too narrow (against the measured gaps in McCleskey et al., J. Appl. Phys. 113, 013515, 2013).", "r²SCAN+U can choose the wrong magnetic order, or give one to a crystal that really has none."], "caution": "Some of these results are doubtful; see the notes after them.", "values": {"formation_energy_eV_per_atom": -2.052, "energy_above_hull_meV_per_atom": 39, "band_gap_eV": 2.08, "gap_is_direct": true, "least_direct_gap_eV": 2.08, "density_g_per_cm3": 3.32, "volume_Å3_per_atom": 31.21, "magnetic_order": "ferromagnetic", "kind_of_order_is_decided_in_this_method": false, "net_moment_μB_per_formula_unit": 3.0, "band_gap_with_spin_orbit_eV": 2.02, "dimensions_of_bonding": 3, "is_polar": false, "nearest_neighbours_Å": {"Np–Cl": 2.56, "Na–Cl": 2.78}, "neighbours": {"Na": "5 Cl (4 at 2.78 and 1 at 3.01 Å) [2 more Cl at 3.60 Å]", "Np": "6 Cl (2 at 2.56, 2 at 2.58 and 2 at 2.73 Å) [NpCl₆ octahedron, angles 86 to 94°]", "Cl1": "2 Np at 2.73 Å (142° apart) and 1 Na at 3.01 Å", "Cl2": "1 Np at 2.58 Å and 1 Na at 2.78 Å", "Cl3": "1 Np at 2.56 Å and 1 Na at 2.78 Å"}, "lowest_mixture_of_other_formulas": [{"formula": "Na2NpCl6", "space_group": "P4_2/mnm", "share_of_atoms": 0.643, "formation_energy_eV_per_atom": -2.111, "structure_is_from": "Alexandria"}, {"formula": "NpCl4", "space_group": "C2/m", "share_of_atoms": 0.357, "formation_energy_eV_per_atom": -2.055, "structure_is_by_analogy": true}], "energy_above_that_mixture_meV_per_atom": 39}, "structure": {"cell": {"a": 11.534, "b": 8.162, "c": 10.331, "beta": 116.04}, "sites": [["Na", "4e", 0, 0.4785, 0.25], ["Np", "4a", 0, 0, 0], ["Cl", "4e", 0, 0.1091, 0.25], ["Cl", "8f", 0.0649, 0.2952, 0.9716], ["Cl", "8f", 0.237, 0.0833, 0.6396]], "relaxed_in": "r²SCAN+U (U = 1 eV on Np)", "before_relaxation": {"source": "a calculated one from the Alexandria database", "space_group": "C2/c", "cell": {"a": 11.751, "b": 8.307, "c": 10.37, "beta": 116.25}, "sites": [["Na", "4e", 0, 0.4766, 0.25], ["Np", "4a", 0, 0, 0], ["Cl", "4e", 0, 0.1059, 0.25], ["Cl", "8f", 0.0561, 0.2931, 0.9694], ["Cl", "8f", 0.2349, 0.0724, 0.6373]]}}, "notes_on_the_results": {"notes": ["The lowest orders that were compared lie within 1 meV per magnetic atom of each other, so in this method the crystal would order only below about 10 K, if at all, unless other pairs of spins couple more strongly.", "Through its 5 Cl, Na shares corners with 6 Np. Through its 6 Cl, Np shares corners with 6 Na and 2 Np (Np–Cl–Np 142°).", "The NpCl₄ in the mixture lies 8 meV per atom below a measured form, which is in space group I4_1/amd (COD 4031207).", "The magnetic order is undecided, since the lowest states are too close to rank with confidence.", "The gap depends on the order: in r²SCAN+U and on the same k-points, another state, with opposed spins and no net moment, has a gap that is 0.07 eV wider.", "Occupations of the f shells' natural orbitals, out of 1 for each spin, with U = 1 eV on Np: Np, majority 1.00 × 3, 0.18, 0.17, 0.10, 0.00 and minority 0.11 × 2, 0.07, 0.04, 0.02 × 2, 0.00. These 5f orbitals are found without spin–orbit coupling, which would mix them, so the real states are combinations of them.", "The electrons with a U may settle in several states, and this is the lowest that a search found in this cell.", "The band gap is direct, at the zone-boundary point k = (1, 0, 0). Both edges of the gap belong to the majority spin. The conduction bands are as low at Γ, to within 0.01 eV. Here k is in the reciprocal axes of the conventional cell."]}, "run_times": {"relaxation_and_ground_state": ["The learned potential PET-OMat, first guess at the structure, which DFT may not use (14 atoms): 8 s on 4 vCPUs (Intel Xeon).", "r²SCAN+U single point, 8 runs (14 atoms): from 34 s (15 k-points, spin-polarised, light settings) to 2.5 min (30 k-points, spin-polarised) on 4 vCPUs (Intel Xeon), summing to 8.9 min.", "r²SCAN+U single point, 9 runs (spin-polarised): from 20 s (28 atoms, 15 k-points, light settings) to 89 s (14 atoms, 96 k-points) on 16 vCPUs, summing to 7.2 min.", "r²SCAN+U search for the lowest filling of the orbitals, 2 runs (14 atoms, 9 k-points, spin-polarised, light settings): 34 to 57 s each on 4 vCPUs (Intel Xeon).", "r²SCAN+U relaxation (14 atoms, 30 k-points, spin-polarised, 8 steps): 76 s on 16 vCPUs (AMD EPYC).", "r²SCAN+U single point with band energies, 3 runs (14 atoms, spin-polarised): from 12 s (16 k-points, bands at 14 k-points) to 1.7 min (96 k-points, bands at 42 k-points) on 16 vCPUs, summing to 2.3 min.", "r²SCAN+U+SOC single point with band energies (14 atoms, 16 k-points, bands at 14 k-points): 2.6 min on 16 vCPUs (Intel Xeon).", "Together these used 4.3 vCPU-hours."]}}